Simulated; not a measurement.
{"formula": "SmOF", "space_group": "R-3m", "property": "point defect", "of": {"defect": "interstitial Sm"}, "method": {"name": "DD-RSH-CAM supercell at one k-point, with the atoms held where r²SCAN left them after a search in PBEsol, and corrected for its size, with the 4f electrons of Sm held in the core, as many as Sm³⁺ has", "program": "VASP 6.6.1, with our DFT code for the band gap and the permittivities, and pydefect 0.10.1 for the correction", "known_error": "This sort of defect wasn't checked systematically, but donors' levels deeper than 0.1 eV were 0.4 eV from measured ones on average, and anion vacancies' 0.2 eV; any level at which the 4f shell of Sm gains or loses an electron is missing, and so is any charge that needs one."}, "notes": ["Charges from +3 to −1 were calculated, in a supercell of 66 atoms whose images lie 10.3 Å apart. There, at one mean-value k-point, away from Γ, VASP relaxed 13 defect structures with PBEsol, and then, with r²SCAN, the best at each charge that the defect held. A relaxation stops, often at its first step in the second functional, once it is predicted to gain under 4 meV more in the first or 8 meV in the second, and that gain is counted. One that runs out of steps may have up to 50 meV left. The size correction (after Kumagai and Oba) uses a static permittivity of 11.7 to 12.7 by axis.", "VASP then ran DD-RSH-CAM on five of the defect's structures and on the perfect cell, with the atoms held. Those are the states that were stable in r²SCAN or might become so, and the hybrid hasn't tested any other charge. The valence-band top is the perfect cell's highest level, moved by r²SCAN's step from its k-point to the true top, and the gap of 8.0 eV is DD-RSH-CAM's by our DFT code. The 4f electrons of Sm are held in the core, so any band edge, level or trapping that they would bring is left out. DD-RSH-CAM's share of exact exchange falls from 100% at short range to 30% at long range, which is the inverse of the crystal's electronic permittivity, and is half way between at 0.3 Å.", "Each charge's spin was chosen at a k-point that splits degenerate levels, and in PBEsol unless another came close there, so a higher one may be the true one. Only its likeliest places were calculated, so a lower one may have been missed. Only the nearest neighbours are listed, so longer bonds may be left out.", "In our tests on nine oxides of Zn, Cd or main-group metals, DD-RSH-CAM's gap was always wider than the measured one, by 0.7 eV on average. So this gap may be too wide, and levels may lie nearer one edge or both than is given.", "The remaining notes are on the crystal's structure and ground state.", "Sm is calculated as trivalent, with its 4f electrons held in the core, so their moment and levels are left out. Its PAW file is pslibrary's, regenerated with an added f projector that was set by agreement with VASP.", "Sm's empty 4f level may really lie below the conduction band, and narrow the gap.", "The gap in r²SCAN is usually too narrow, unless a real 4f level lies inside it."], "caution": "Some of these results are doubtful; see the notes after them.", "values": {"host_band_gap_eV": 8.0, "stable_charges": [3, 2, 1, 0, -1], "transition_levels": [{"charges": "+3/+2", "above_valence_band_eV": 4.9, "below_conduction_band_eV": 3.09}, {"charges": "+2/+1", "above_valence_band_eV": 5.3, "below_conduction_band_eV": 2.7}, {"charges": "+1/0", "above_valence_band_eV": 6.39, "below_conduction_band_eV": 1.61}, {"charges": "0/-1", "above_valence_band_eV": 6.74, "below_conduction_band_eV": 1.26}]}, "structure": {"cell": {"a": 3.898, "c": 19.401}, "sites": [["Sm", "6c", 0, 0, 0.2419], ["O", "6c", 0, 0, 0.1215], ["F", "6c", 0, 0, 0.3697]], "relaxed_in": "r²SCAN", "starting_structure": "a calculated one from the Materials Project"}, "ground_state": {"method": "r²SCAN", "program": "our DFT code", "energy_above_hull_meV_per_atom": 0, "magnetic_order_without_4f_moments": "none"}, "notes_on_the_results": {"notes": ["As the Fermi level rises through the gap, the defect's charge goes from +3 to +2, then +1, then 0, then −1. (+3/+2) lies 4.90 eV above the valence-band top and 3.09 eV below the conduction-band bottom. (+2/+1) lies 5.30 eV above the valence-band top and 2.70 eV below the conduction-band bottom. (+1/0) lies 6.39 eV above the valence-band top and 1.61 eV below the conduction-band bottom. (0/−1) lies 6.74 eV above the valence-band top and 1.26 eV below the conduction-band bottom.", "Counting from the valence-band top, the study from r²SCAN's energies, in HSE06's gap of 6.2 eV, has (+3/+2) at 3.73 eV; (+2/+1) at 4.04 eV; (+1/0) at 5.03 eV; (0/−1) at 5.35 eV. That puts (+3/+2) 2.51 eV, (+2/+1) 2.20 eV, (+1/0) 1.21 eV and (0/−1) 0.89 eV below HSE06's conduction-band bottom.", "At a charge of +3, it has 2 O at 2.28 Å and 6 F at 2.30 Å. At a charge of +2, with one unpaired electron and 59% of the atoms' spin on one Sm, it has 2 O at 2.34 Å and 6 F at 2.34 Å. At a charge of +1, with two unpaired electrons and 55% of the atoms' spin on one Sm, it has 6 F at 2.38 Å and 2 O at 2.39 Å. At a charge of 0, with one unpaired electron and 49% of the atoms' spin on one Sm, it has 6 F at 2.39 Å and 2 O at 2.39 Å. At a charge of −1, it has 6 F at 2.40 Å and 2 O at 2.40 Å.", "At a charge of +3, DD-RSH-CAM leaves a force of 0.8 eV/Å, net of any in the perfect cell, on an atom, so that state might gain up to some tenths of an eV by relaxing."]}, "run_times": {"this_property": ["Our DFT code, r²SCAN DFPT permittivity and Born charges with their ground state (6 atoms, 108 k-points): 32 s on 4 vCPUs (AMD EPYC).", "Our DFT code, RPA@r²SCAN dielectric matrix at one q-point with its ground state (6 atoms, 4 k-points, 764 empty bands, 150 eV screening cutoff): 8 s on 4 vCPUs (Intel Xeon).", "Our DFT code, DD-RSH-CAM single point (6 atoms, 64 k-points): 12 s on 16 vCPUs (Intel Xeon).", "Our DFT code, DD-RSH-CAM's screened stand-in single point with band energies (6 atoms, 64 k-points, bands at 2 k-points): 35 s on 16 vCPUs (Intel Xeon).", "Our DFT code, r²SCAN single point (6 atoms, 108 k-points): 3 s on 4 vCPUs (Intel Xeon 6975P-C).", "Our DFT code, HSE06 single point with band energies (6 atoms, 64 k-points, bands at 2 k-points): 18 s on 16 vCPUs (Intel Xeon).", "Our DFT code, r²SCAN single point with band energies (6 atoms, 256 k-points, bands at 4 k-points): 9 s on 4 vCPUs (Intel Xeon Platinum 8259CL).", "Our DFT code, r²SCAN DFPT Γ-point phonons, permittivity and Born charges with their ground state (6 atoms, 108 k-points): 70 s on 4 vCPUs (AMD EPYC).", "pydefect, finite-size charge corrections, 20 runs: 2 to 3 s each on 4 vCPUs (AMD EPYC), summing to 42 s.", "Its runs, timed or not, include those on the perfect crystal, and the semilocal search for the defect's structures."]}}